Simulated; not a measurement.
{"formula": "Rb2NpW3O12", "space_group": "R-3m", "property": "magnetic ground state among collinear orders", "method": {"name": "r²SCAN+U (U = 1 eV on Np and 3 eV on W)", "program": "dft", "known_error": "Our tests don't give its error for the magnetic order of a compound of Np or Pu, and it can choose the wrong order, or give one to a crystal that really has none."}, "notes": ["The moments are spins alone, and a site's is that within a sphere whose radius is about 0.4 of its atom's shortest bond.", "The values with spin–orbit coupling rest on a further run, with no atom moved and the spins started along c. All the others leave it out. A small change in an actinide's spin doesn't show that the coupling matters little.", "The moments on neptunium are the spins alone, without the orbital moment, which opposes the spin and is usually as large or larger. The real moments on neptunium, and their order, may be quite different, or they may vanish.", "With spin–orbit coupling a gap in r²SCAN+U is usually too narrow, so it needn't be nearer the real one than the gap without."], "caution": "Some of these results are doubtful; see the notes after them.", "structure": {"cell": {"a": 7.365, "c": 18.758}, "sites": [["Rb", "6c", 0, 0, 0.372], ["Np", "3a", 0, 0, 0], ["W", "9d", 0.5, 0, 0.5], ["O", "18h", 0.1222, 0.8778, 0.1782], ["O", "18h", 0.1437, 0.8563, 0.9327]], "relaxed_in": "r²SCAN+U (U = 1 eV on Np and 3 eV on W)", "starting_structure": "a calculated one from the Alexandria database"}, "values": {"magnetic_order": "antiferromagnetic", "kind_of_order_is_decided_in_this_method": true, "net_moment_μB_per_formula_unit": 0.0, "site_moments_μB": {"Np": [2.57, -2.57]}, "with_spin_orbit": {"sizes_of_spin_moments_μB": {"Np": 2.41}}, "without_it_on_the_same_k_points": {"sizes_of_spin_moments_μB": {"Np": 2.56}}, "list_of_orders_from_another_structure_or_filling": [{"order": "the ground state's order (spins opposed in 2/3 of the Np–Np pairs at 7.35 Å and 2/3 at 7.56 Å)", "energy_meV_per_magnetic_atom": -399}, {"order": "parallel spins", "energy_meV_per_magnetic_atom": 0}, {"order": "spins opposed in 2/3 of the Np–Np pairs at 7.35 Å and 1/3 at 7.56 Å", "energy_meV_per_magnetic_atom": 59}, {"order": "spins opposed in none of the Np–Np pairs at 7.35 Å and all at 7.56 Å", "energy_meV_per_magnetic_atom": 151}]}, "ground_state": {"method": "r²SCAN+U", "program": "dft", "energy_above_hull_meV_per_atom": 51}, "notes_on_the_results": {"notes": ["By their coarse meshes of k-points, the list's energies can be several meV off.", "Spins are opposed in 2/3 of the Np–Np pairs at 7.37 Å and in 2/3 at 7.56 Å. The spins form alternating (012) layers, 5.3 Å apart. With its spins parallel, the net moment is 3.00 μB per formula unit, which counts the spin outside the spheres too.", "This is the lowest state found from 14 collinear starts. The list's distances and energies, per Np, are from rougher runs with fewer k-points, on the structure to which parallel spins first relaxed. With the two compared states relaxed and with the full k-points, this state lies 85 meV per Np below parallel spins. The list leaves out further states, from −240 up. In the list, the states at 0, +59 and +151 are metals.", "Parallel spins gain 319 meV per Np on leaving the crystal's symmetry, under which the electrons share a degenerate level's orbitals equally. That comes from filling some of those orbitals rather than others, together with the distortion, and mostly from the filling if the atoms hardly move. The comparison of the orders allows for it.", "Spin–orbit coupling, which the search of orders leaves out, splits an f shell's levels by itself, so the real crystal may gain nothing by distorting.", "An order of the f orbitals shifts atoms by up to 0.02 Å, which is averaged out in the structure that is given.", "The list is from before parallel spins gained 319 meV per Np, so its differences hold much of that gain, and aren't couplings of the spins.", "The electrons with a U may settle in several states, and this is the lowest that a search found in this cell. The orbitals with a U have less symmetry than the starting structure, and the atoms were free to follow.", "The ground state's band edges weren't searched for again with spin–orbit coupling, so its gap with that may be too wide."]}}